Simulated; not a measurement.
{"formula": "Na14LiBa14N6", "space_group": "Fm-3m", "property": "relaxed structure and formation energy", "method": {"name": "r²SCAN", "program": "dft", "known_error": "On alloys and other crystals with few anions or none in our tests, it missed measured formation enthalpies by 0.05 eV per atom and volumes by 1.5% on average. Its competing phases and elements may have used any of our builds. Put on one zero, their energies agreed within 0.13 meV per atom in nine of ten, but about one magnetic run in fifty ended in another state."}, "notes": ["A learned potential took the relaxation's first steps, and DFT finished it. No distortion of lower symmetry was looked for, except any that an order of spins or orbitals brings, so the crystal may be unstable against one.", "The hull is built from a list of measured and predicted phases of these elements, in the same method. Most of those were relaxed by a learned potential and then loosely by DFT, which in a few left the potential's cell as it was.", "The states at the Fermi level are averaged over about 0.1 eV.", "A label such as Na1 counts that element's sites, in the structure's order.", "The formation energy is relative to bcc Na, bcc Li, bcc Ba and N₂ molecules.", "Our list of phases has no other structure of this formula, so none was compared."], "structure": {"cell": {"a": 17.907}, "sites": [["Na", "24d", 0, 0.25, 0.25], ["Na", "32f", 0.3272, 0.3272, 0.3272], ["Li", "4a", 0, 0, 0], ["Ba", "24e", 0.2832, 0, 0], ["Ba", "32f", 0.1019, 0.1019, 0.1019], ["N", "24e", 0.1464, 0, 0]], "relaxed_in": "r²SCAN", "before_relaxation": {"source": "a calculated one from the Materials Project", "space_group": "Fm-3m", "cell": {"a": 17.885}, "sites": [["Na", "24d", 0, 0.25, 0.25], ["Na", "32f", 0.3291, 0.3291, 0.3291], ["Li", "4a", 0, 0, 0], ["Ba", "24e", 0.2868, 0, 0], ["Ba", "32f", 0.1033, 0.1033, 0.1033], ["N", "24e", 0.1467, 0, 0]]}}, "values": {"formation_energy_eV_per_atom": -0.338, "energy_above_hull_meV_per_atom": 0, "cohesive_energy_eV_per_atom": 2.45, "band_gap_eV": 0.0, "states_at_fermi_level_per_eV_per_atom": 0.53, "unenhanced_sommerfeld_coefficient_mJ_per_K2_per_mol_of_atoms": 1.24, "density_g_per_cm3": 2.7, "volume_Å3_per_atom": 41.01, "magnetic_order": "none", "dimensions_of_bonding": 3, "is_polar": false, "nearest_neighbours_Å": {"Ba–N": 2.45, "Li–N": 2.62, "Na–Na": 3.66}, "neighbours": {"Na1": "4 Na at 3.66 Å and 8 Ba (4 at 4.17 and 4 at 4.52 Å)", "Na2": "6 Na (3 at 3.66 and 3 at 3.91 Å) and 6 Ba (3 at 4.42 and 3 at 4.45 Å) [icosahedron]", "Li": "6 N at 2.62 Å [LiN₆ octahedron]", "Ba1": "1 N at 2.45 Å, 4 Ba at 4.15 Å and 8 Na (4 at 4.45 and 4 at 4.52 Å)", "Ba2": "3 N at 2.70 Å, 1 Li at 3.16 Å, 6 Ba (3 at 3.65 and 3 at 4.15 Å) and 6 Na (3 at 4.17 and 3 at 4.42 Å)", "N": "5 Ba (1 at 2.45 and 4 at 2.70 Å) and 1 Li at 2.62 Å"}, "lowest_mixture_of_other_formulas": [{"formula": "Na15Ba14N6", "space_group": "Fm-3m", "share_of_atoms": 0.75, "formation_energy_eV_per_atom": -0.325, "structure_is_by_analogy": true}, {"formula": "NaBa3N", "space_group": "P6_3/mmc", "share_of_atoms": 0.167, "formation_energy_eV_per_atom": -0.394, "structure_is_from": "the Materials Project"}, {"formula": "Na", "share_of_atoms": 0.045}, {"formula": "Li3N", "space_group": "P6/mmm", "share_of_atoms": 0.038, "formation_energy_eV_per_atom": -0.446, "structure_is_from": "the Materials Project"}], "energy_above_that_mixture_meV_per_atom": -12}, "notes_on_the_results": {"notes": ["Through its 6 N, Li shares faces with 8 Ba, and corners with 6 Ba. Through its 1 N, Ba1 shares corners with 1 Li and 4 Ba (Ba–N–Ba 107°). Through its 3 N, Ba2 shares a face with 1 Li, edges with 3 Ba, and corners with 6 Ba (Ba–N–Ba 107 to 146°). That count leaves out Na.", "The relaxed crystal is itself among the listed phases, one from the Materials Project, and the Materials Project or the COD lists a sample in its space group.", "No lower state came from starting with parallel or opposed spins. The first, coarse run had moments, which died in the relaxation."]}, "run_times": {"relaxation_and_ground_state": ["The learned potential PET-MAD, first guess at the structure, which DFT may not use (35 atoms): 12 s on 4 vCPUs (AMD EPYC).", "r²SCAN single point, 2 runs (35 atoms): 22 s (3×3×3 k-mesh, light settings) and 71 s (2×2×2 k-mesh, spin-polarised) on 4 vCPUs (AMD EPYC).", "r²SCAN single point, 9 runs (light settings): from 11 s (35 atoms, 32 k-points) to 3.8 min (70 atoms, 16 k-points, spin-polarised) on 16 vCPUs (AMD EPYC), summing to 10 min.", "r²SCAN relaxation, 2 runs (35 atoms): 28 s (4×4×4 k-mesh, 4 steps) and 64 s (3×3×3 k-mesh, spin-polarised, 6 steps) on 16 vCPUs (AMD EPYC).", "r²SCAN single point with band energies (35 atoms, 4×4×4 k-mesh, bands at 20 k-points): 31 s on 16 vCPUs (AMD EPYC).", "Together these used 3.4 vCPU-hours."]}}